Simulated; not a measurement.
{"material": "amorphous SiO₂/largely crystalline HfO₂ with an oxide layer of 75% Gd and 25% Li", "family": "dipole layers between amorphous silica and largely crystalline hafnia", "design": {"dopant": "Gd", "codopant": "Li", "share": 25}, "added_cations_1e14_per_cm2": {"Gd": 5.44, "Li": 1.81}, "method": "Learned potentials made this structure. NEP89 quenched the two films, and PET-MAD relaxed them, and then, with every mass set to 25 u, melted the middle of the stack at 5000 K, held it at 3200 K for 4.5 ps, cooled it to 1400 K in 9 ps and then to 100 K, and relaxed it. r²SCAN in VASP at 420 eV (PAW, Γ point, dipole correction) then relaxed it for up to 12 steps, towards 0.12 eV/Å. Atoms tagged 0 stayed where the potentials put them, and those tagged 2 moved as one body. A threshold shift is the vacuum step of a blank, which is the same stack with a layer of HfO₂, less this stack's. The learned potential is poor for open 4f shells, so it melted Y in place of Gd, and only the DFT relaxation tells the two apart. There Gd is trivalent, with its 4f electrons held in the core, so their levels are left out of the gap. Our DFT code has no PAW file of Eu, Gd or Yb with 4f in the core, so VASP calculated these cells. The undoped ones are our DFT code's.", "check_against_measurements": "This method missed its check: for six elements, differences between mean shifts were 0.32 V off, where 0.25 was allowed and predicting no change gives 0.44. That supports a large change's direction, and not its size. The other quantities are unchecked. Measured with Gd alone, in other stacks: about −0.35 V from a cap of unknown dose, though +0.11 V without the gate's silicon overlayer (Caraveo-Frescas et al., Applied Physics Letters, 2012). No measured shift was compared for Li.", "limits": "There is no silicon channel, gate metal or fixed charge, and the layer was put at the interface by hand. The potentials have no explicit long-range electrostatics. PET-MAD's energies favour large dipoles more than r²SCAN's do, so it probably exaggerates differences between layers. The slab's free faces can set its gap. The melt's height is fixed by an assumed volume for each oxide, which the added thickness mostly repeats.", "note": "This is one small glass. Its step scatters from glass to glass by 0.6 to 1.2 V, depending on the layer, so only the mean of many is a prediction. A state's shares are of its weight inside VASP's PAW spheres, and another division would give other shares.", "zero_of_the_shifts": "The blank only adds HfO₂ to HfO₂, which should shift nothing, yet its vacuum step lies 0.26 ± 0.05 V from that of the stack with no layer, for an unknown cause. So the zero of these shifts is unsure by about that much, and those from the blank were mostly more negative than the measured ones.", "threshold_shift_of_all_cells_V": {"mean": -0.629, "standard_error": 0.085, "cells": 126, "mean_from_the_stack_with_no_layer": -0.366}, "r2SCAN": {"vacuum_step_hafnia_less_silica_eV": -0.664, "slab_gap_eV": 3.71, "highest_filled_state_shares": {"Si": 0.0, "O": 0.92, "Hf": 0.08, "Gd": 0.0, "Li": 0.0}, "lowest_empty_state_shares": {"Si": 0.0, "O": 0.21, "Hf": 0.78, "Gd": 0.01, "Li": 0.0}, "threshold_shift_V": -0.496, "largest_force_left_eV_per_angstrom": 0.056, "dopants": {"Gd": {"effective_coordination_number": 5.65, "oxygen_bond_angstrom": 2.319, "share_of_its_oxygens_on_Si": 0.41, "share_of_its_oxygens_on_Hf": 0.79}, "Li": {"effective_coordination_number": 3.47, "oxygen_bond_angstrom": 1.994, "share_of_its_oxygens_on_Si": 1.0, "share_of_its_oxygens_on_Hf": 0.71}}, "Si_O_Si_bridges": 41, "oxygens_on_one_Si": 14, "O_O_bonds": 0}, "structure_from_the_learned_potentials": {"cell_angstrom": [10.5, 10.5, 29.0], "elements": "Si Si O O Si O Si O Si Si O O O O O O Si O O Si O O Si O O O O O Si O O O O Si O O Si Si O O Si O Si Si O O Si Si O O O O O O Si O O O O O O O Si O O Si O Si Si O O Si O O O O O O Hf O Hf O O O Hf O O O O O O O Hf O O Hf O O O Hf O Hf Hf Hf Hf O Hf O Hf Hf O Hf O O O O O Hf O O Hf Hf O O Hf Hf O O O O O O O O O Hf Hf O O O Hf O Hf Hf O Gd O Gd O O Gd O Gd Gd O O Li O O O Li Gd", "tags": "010100001110000111011110010011111110011000011100010101100011100111101110222111122111211111221222111121221221211221212112212121111211122211211112111111111111111111", "positions_angstrom": [[4.026, 0.804, 6.036], [9.272, 4.115, 10.664], [7.85, 9.579, 5.189], [8.01, 6.735, 9.601], [6.425, 9.243, 5.947], [7.815, 1.216, 8.403], [9.622, 6.257, 5.865], [5.628, 2.714, 8.683], [5.721, 7.774, 11.395], [3.376, 3.74, 11.565], [9.303, 3.414, 14.746], [0.784, 2.546, 5.344], [5.471, 4.987, 5.396], [0.204, 5.222, 5.164], [9.85, 6.064, 7.483], [5.636, 7.589, 9.768], [7.012, 2.229, 9.393], [1.869, 9.372, 8.865], [6.724, 6.075, 7.457], [6.538, 6.41, 9.046], [10.426, 4.31, 9.537], [3.54, 3.774, 9.962], [0.356, 3.279, 15.328], [9.876, 7.841, 5.518], [8.093, 5.905, 5.355], [2.882, 0.195, 11.944], [2.8, 4.302, 5.284], [1.184, 4.244, 7.357], [9.157, 7.139, 10.683], [6.535, 1.293, 10.638], [1.551, 6.473, 8.681], [1.946, 1.377, 9.727], [9.388, 5.632, 11.351], [4.746, 4.037, 8.948], [5.747, 5.114, 9.608], [3.598, 0.368, 7.569], [8.024, 10.09, 8.313], [1.372, 7.936, 9.435], [6.731, 6.905, 12.236], [4.524, 2.376, 5.879], [1.084, 0.961, 5.648], [5.212, 10.276, 5.563], [9.383, 9.387, 5.759], [7.192, 10.406, 11.134], [0.545, 1.771, 14.63], [2.133, 2.778, 11.917], [1.238, 4.073, 5.745], [2.177, 0.593, 8.358], [4.113, 4.438, 7.536], [4.756, 3.15, 12.193], [6.049, 7.687, 5.548], [4.237, 7.686, 12.119], [2.629, 0.649, 5.167], [8.007, 9.671, 9.881], [5.546, 2.534, 13.467], [6.734, 9.429, 7.549], [9.28, 9.691, 7.364], [1.032, 0.646, 7.235], [7.974, 3.46, 9.899], [3.048, 5.268, 12.025], [2.08, 7.594, 10.85], [10.432, 10.447, 5.066], [4.257, 4.004, 5.979], [6.014, 9.402, 11.663], [10.268, 7.912, 9.75], [2.799, 6.873, 12.07], [9.614, 3.246, 11.955], [0.467, 5.274, 8.377], [1.794, 1.235, 11.416], [9.137, 8.121, 11.935], [0.306, 0.836, 11.935], [6.55, 6.152, 5.862], [5.454, 9.889, 23.122], [7.92, 8.47, 21.779], [2.904, 10.013, 23.235], [9.613, 8.186, 15.322], [1.501, 2.992, 19.51], [0.162, 1.319, 21.208], [9.342, 1.698, 13.293], [10.427, 10.04, 23.278], [9.756, 1.466, 22.925], [9.536, 5.576, 17.971], [0.2, 8.247, 21.263], [5.071, 7.017, 18.14], [9.523, 4.803, 22.792], [7.623, 6.343, 15.341], [3.434, 9.141, 18.418], [6.931, 2.196, 16.729], [9.216, 2.666, 19.413], [10.42, 4.931, 20.99], [3.016, 6.67, 23.163], [7.944, 4.618, 21.608], [5.554, 8.896, 18.696], [0.52, 3.129, 23.072], [8.389, 6.496, 23.253], [6.676, 10.074, 21.552], [6.18, 8.734, 14.738], [9.252, 0.787, 17.723], [5.308, 5.244, 21.065], [5.857, 7.106, 16.117], [5.484, 1.414, 21.316], [4.417, 3.639, 16.596], [4.159, 8.352, 22.674], [1.849, 3.125, 21.546], [7.641, 1.682, 18.523], [2.672, 8.379, 21.259], [1.56, 10.076, 21.629], [8.705, 0.34, 14.769], [4.211, 1.166, 22.926], [0.397, 1.404, 18.898], [1.17, 10.122, 19.648], [9.581, 8.145, 22.83], [0.329, 6.556, 23.134], [5.402, 8.497, 20.82], [2.749, 4.917, 21.318], [3.987, 4.178, 18.543], [5.737, 1.856, 23.934], [9.03, 7.342, 17.028], [8.27, 0.204, 12.257], [8.606, 3.076, 23.634], [6.885, 6.444, 21.736], [3.31, 10.491, 16.826], [7.995, 0.986, 22.204], [5.991, 5.018, 16.876], [4.278, 5.053, 22.828], [8.78, 4.663, 19.581], [7.185, 2.549, 13.533], [6.843, 10.47, 19.437], [1.623, 6.569, 19.503], [3.435, 3.13, 22.997], [1.448, 0.513, 17.356], [5.356, 9.998, 17.029], [7.239, 8.139, 17.451], [5.508, 6.882, 23.11], [2.689, 1.261, 21.405], [1.642, 6.58, 21.565], [5.613, 5.216, 19.007], [6.983, 3.67, 19.079], [5.967, 4.409, 23.614], [2.692, 9.73, 15.161], [2.246, 6.276, 15.218], [1.61, 7.063, 16.892], [1.545, 8.324, 18.64], [6.796, 2.923, 22.694], [0.973, 4.644, 14.598], [6.636, 0.362, 15.409], [2.019, 7.224, 13.421], [8.009, 7.982, 13.748], [0.519, 3.24, 16.934], [2.82, 4.637, 16.263], [3.939, 9.649, 13.399], [7.385, 6.25, 19.726], [10.427, 10.244, 15.949], [7.378, 4.041, 15.361], [3.945, 1.792, 16.596], [5.14, 0.998, 13.855], [10.47, 4.73, 12.982], [5.242, 3.586, 14.692], [10.216, 8.66, 17.87], [4.16, 6.782, 15.211], [9.846, 9.784, 11.406], [1.694, 4.746, 18.179]]}, "structure_after_r2SCAN": {"cell_angstrom": [10.5, 10.5, 29.0], "elements": "Si Si O O Si O Si O Si Si O O O O O O Si O O Si O O Si O O O O O Si O O O O Si O O Si Si O O Si O Si Si O O Si Si O O O O O O Si O O O O O O O Si O O Si O Si Si O O Si O O O O O O Hf O Hf O O O Hf O O O O O O O Hf O O Hf O O O Hf O Hf Hf Hf Hf O Hf O Hf Hf O Hf O O O O O Hf O O Hf Hf O O Hf Hf O O O O O O O O O Hf Hf O O O Hf O Hf Hf O Gd O Gd O O Gd O Gd Gd O O Li O O O Li Gd", "tags": "010100001110000111011110010011111110011000011100010101100011100111101110222111122111211111221222111121221221211221212112212121111211122211211112111111111111111111", "positions_angstrom": [[4.026, 0.804, 6.036], [9.236, 4.152, 10.594], [7.85, 9.579, 5.189], [8.011, 6.803, 9.577], [6.425, 9.243, 5.947], [7.815, 1.216, 8.403], [9.622, 6.257, 5.865], [5.628, 2.714, 8.683], [5.762, 7.904, 11.365], [3.354, 3.833, 11.578], [9.269, 3.708, 14.506], [0.784, 2.546, 5.344], [5.471, 4.987, 5.396], [0.204, 5.222, 5.164], [9.85, 6.064, 7.483], [5.644, 7.631, 9.747], [7.044, 2.279, 9.353], [1.867, 9.379, 8.836], [6.724, 6.075, 7.457], [6.54, 6.441, 9.041], [10.47, 4.334, 9.562], [3.537, 3.845, 9.975], [0.289, 3.628, 15.21], [9.876, 7.841, 5.518], [8.093, 5.905, 5.355], [2.848, 0.195, 12.029], [2.8, 4.302, 5.284], [1.184, 4.244, 7.357], [9.163, 7.174, 10.674], [6.685, 1.432, 10.694], [1.568, 6.473, 8.642], [1.957, 1.351, 9.752], [9.316, 5.645, 11.316], [4.751, 4.053, 8.953], [5.746, 5.143, 9.606], [3.598, 0.368, 7.569], [8.024, 10.09, 8.313], [1.383, 7.936, 9.394], [6.858, 7.142, 12.208], [4.524, 2.376, 5.879], [1.084, 0.961, 5.648], [5.212, 10.276, 5.563], [9.383, 9.387, 5.759], [7.226, 10.482, 11.141], [0.517, 2.083, 14.586], [2.153, 2.816, 11.92], [1.238, 4.073, 5.745], [2.177, 0.593, 8.358], [4.113, 4.438, 7.536], [4.753, 3.283, 12.211], [6.049, 7.687, 5.548], [4.299, 7.737, 12.088], [2.629, 0.649, 5.167], [8.045, 9.72, 9.9], [5.467, 2.66, 13.521], [6.734, 9.429, 7.549], [9.28, 9.691, 7.364], [1.032, 0.646, 7.235], [7.985, 3.562, 9.721], [3.009, 5.356, 12.062], [2.11, 7.614, 10.8], [10.432, 10.447, 5.066], [4.257, 4.004, 5.979], [5.97, 9.545, 11.572], [10.279, 7.89, 9.697], [2.843, 6.976, 12.049], [9.47, 3.234, 11.864], [0.467, 5.274, 8.377], [1.815, 1.265, 11.452], [9.319, 8.135, 11.937], [0.299, 0.919, 11.969], [6.55, 6.152, 5.862], [5.353, 10.258, 23.094], [7.819, 8.838, 21.751], [2.804, 10.381, 23.207], [9.733, 8.396, 15.298], [1.413, 3.351, 19.5], [0.076, 1.67, 21.187], [9.352, 1.806, 13.287], [10.326, 10.409, 23.25], [9.655, 1.835, 22.897], [9.484, 5.938, 17.994], [0.103, 8.611, 21.251], [5.075, 7.375, 18.117], [9.422, 5.172, 22.764], [7.625, 6.703, 15.388], [3.404, 9.537, 18.46], [7.049, 2.52, 16.719], [9.166, 3.054, 19.407], [10.322, 5.301, 20.975], [2.915, 7.039, 23.134], [7.843, 4.986, 21.58], [5.517, 9.239, 18.678], [0.419, 3.498, 23.043], [8.288, 6.864, 23.225], [6.575, 10.443, 21.524], [6.146, 9.016, 14.655], [9.238, 1.091, 17.81], [5.216, 5.606, 21.029], [5.86, 7.499, 16.096], [5.383, 1.782, 21.288], [4.38, 3.994, 16.583], [4.058, 8.721, 22.645], [1.748, 3.494, 21.518], [7.634, 2.04, 18.534], [2.571, 8.748, 21.231], [1.46, 10.444, 21.6], [8.76, 0.481, 14.779], [4.11, 1.535, 22.898], [0.336, 1.727, 18.94], [1.1, 10.443, 19.628], [9.48, 8.514, 22.802], [0.228, 6.924, 23.106], [5.308, 8.873, 20.796], [2.648, 5.286, 21.29], [3.907, 4.601, 18.483], [5.636, 2.225, 23.906], [9.014, 7.66, 16.994], [8.272, 0.145, 12.338], [8.506, 3.444, 23.606], [6.784, 6.813, 21.707], [3.297, 10.878, 16.894], [7.894, 1.354, 22.176], [5.927, 5.346, 16.844], [4.178, 5.422, 22.799], [8.699, 5.026, 19.582], [7.106, 2.543, 13.633], [6.749, 10.837, 19.404], [1.523, 6.925, 19.5], [3.334, 3.499, 22.968], [1.482, 1.016, 17.409], [5.268, 10.132, 16.905], [7.257, 8.515, 17.408], [5.407, 7.251, 23.081], [2.588, 1.63, 21.376], [1.542, 6.948, 21.536], [5.557, 5.57, 18.978], [6.918, 4.028, 19.048], [5.866, 4.777, 23.585], [2.509, 10.036, 15.319], [2.215, 6.577, 15.208], [1.658, 7.338, 16.916], [1.539, 8.654, 18.639], [6.695, 3.292, 22.666], [0.894, 5.007, 14.494], [6.641, 0.657, 15.405], [2.146, 7.523, 13.395], [8.123, 8.406, 13.722], [0.355, 3.661, 16.815], [2.752, 4.892, 16.147], [3.862, 9.629, 13.579], [7.302, 6.61, 19.711], [10.575, 10.496, 15.95], [7.361, 4.331, 15.333], [4.15, 2.106, 16.783], [4.96, 1.172, 13.964], [10.126, 4.889, 13.013], [5.225, 3.804, 14.692], [10.258, 8.974, 17.803], [4.118, 7.179, 15.226], [9.928, 9.826, 11.37], [1.591, 5.096, 18.126]]}, "run_times": ["melt and quench of 2 cells with the learned potential PET-MAD, 64 runs (162 atoms): 2,185 to 7,418 s each on 4 vCPUs (AMD EPYC, Intel Xeon).", "r²SCAN relaxation in VASP, 126 runs (162 atoms): 1,263 to 5,955 s each on 16 vCPUs (AMD EPYC, Intel Xeon).", "HSE06 single point in VASP, 4 runs (162 atoms): 1,555 to 2,656 s each on 16 vCPUs (AMD EPYC)."]}